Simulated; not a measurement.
{"formula": "OsAs2", "space_group": "Pnnm", "property": "an insulator's quasiparticle gap, as photoemission measures it", "method": {"name": "a repeat of G₀W₀, starting from the crystal as relaxed in r²SCAN", "program": "VASP 6.6.1", "settings": {"start": "r²SCAN"}, "as_run": ["G₀W₀ was repeated only on a coarser k-mesh and with the smaller bases, with no estimate of the repeat's own error. The corrections for finer meshes and for the largest basis are our DFT code's in both results, and are unchecked."], "by_quantity": ["band gap, least direct gap: G₀W₀ from r²SCAN"], "the_first_calculation_in_general": "One step of many-body perturbation theory corrects a starting functional's band edges for screened exchange and correlation. Excitons, phonons and spin–orbit coupling, which usually lower absorption edges, are left out. Started from r²SCAN it averaged 0.1 eV above 24 simple solids' measured gaps, and started from HSE06 0.3, scattering by 0.2. From r²SCAN, shallow filled d levels left gaps too narrow, by 1.4 eV in CuCl and 0.5 in ZnO, probably partly because our basis is incomplete. Our DFT code calculates the quasiparticle levels. Our own scripts extrapolate them in plane waves and k-points, interpolate the corrections onto the crystal's denser bands, and for heavy atoms may estimate spin–orbit coupling from its effect in r²SCAN."}, "caution": "Some of these results are doubtful; see the notes after them.", "values": {"band_gap_by_G₀W₀_from_r²SCAN_in_eV": 1.0, "least_direct_gap_by_G₀W₀_from_r²SCAN_in_eV": 1.25, "excess_of_the_least_direct_gap_over_the_band_gap_by_G₀W₀_from_r²SCAN_in_eV": 0.25}, "structure": {"cell": {"a": 5.42, "b": 6.208, "c": 3.041}, "sites": [["Os", "2a", 0, 0, 0], ["As", "4g", 0.171, 0.3664, 0]], "relaxed_in": "r²SCAN", "starting_structure": "a measured one from the Crystallography Open Database"}, "notes_on_the_results": {"notes": ["VASP repeated G₀W₀ from r²SCAN on the ground state's structure, with its own PAW files, on 6 k-points. A band edge lies off that mesh, so the two codes are taken to differ there as they do on it. VASP also repeated the runs that extrapolate the basis, up to a cutoff of 260 eV in the screening, on a coarse mesh. The corrections for finer meshes and higher cutoffs are our DFT code's.", "Band gap by G₀W₀: 1.00 eV with VASP's runs in place of those of our DFT code, against 0.98 from our DFT code alone. The least direct gap is 1.25 eV, against 1.25.", "G₀W₀ was repeated only on a coarser k-mesh and with the smaller bases, with no estimate of the repeat's own error. The corrections for finer meshes and for the largest basis are our DFT code's in both results, and are unchecked."]}, "run_times": {"this_calculation": ["VASP, G₀W₀@r²SCAN quasiparticle energies with their ground state, 3 runs (6 atoms, 6 k-points): from 1.9 min (288 bands, 100 eV screening cutoff) to 6.1 min (1,040 bands, 260 eV screening cutoff) on 16 vCPUs (Intel Xeon), summing to 11 min."]}}